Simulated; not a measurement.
{"formula": "Ba2GeO4", "space_group": "P2_1/c", "property": "point defect", "of": {"defect": "Sb on Ge's site"}, "method": {"name": "HSE06 supercell at one k-point, with the atoms held where r²SCAN left them after a search in PBEsol, and corrected for its size", "program": "VASP 6.6.1, with our DFT code for the band gap and the permittivities, and pydefect 0.10.1 for the correction"}, "notes": ["Charges from +1 to −3 were calculated, in a supercell of 56 atoms whose images lie 9.7 Å apart. There, at one mean-value k-point, away from Γ, VASP relaxed 22 defect structures with PBEsol, and then, with r²SCAN, the best at each charge that the defect held. A relaxation stops, often at its first step in the second functional, once it is predicted to gain under 4 meV more in the first or 8 meV in the second, and that gain is counted. One that runs out of steps may have up to 50 meV left. The size correction (after Kumagai and Oba) uses a static permittivity of 13 to 21 by axis.", "Only the nearest neighbours are listed, so longer bonds may be left out.", "The remaining notes are on the crystal's structure and ground state.", "The gap in r²SCAN is typically 20 to 30% too narrow, by our tests."], "caution": "Some of these results are doubtful; see the notes after them.", "structure": {"cell": {"a": 6.01, "b": 7.61, "c": 11.832, "beta": 118.13}, "sites": [["Ba", "4e", 0.0355, -0.0012, 0.3028], ["Ba", "4e", 0.3192, 0.658, 0.5793], ["Ge", "4e", 0.336, 0.2209, 0.5805], ["O", "4e", 0.1459, 0.1805, 0.1399], ["O", "4e", 0.231, 0.1826, 0.9269], ["O", "4e", 0.299, 0.5074, 0.073], ["O", "4e", 0.3457, 0.7222, 0.3249]], "relaxed_in": "r²SCAN", "starting_structure": "a calculated one from the Alexandria database"}, "values": {"host_band_gap_eV": 5.83, "stable_charges": [1, -1, -2, -3], "transition_levels": [{"charges": "+1/-1", "above_valence_band_eV": 3.49, "below_conduction_band_eV": 2.34}, {"charges": "-1/-2", "above_valence_band_eV": 5.24, "below_conduction_band_eV": 0.59}, {"charges": "-2/-3", "above_valence_band_eV": 5.46, "below_conduction_band_eV": 0.36}]}, "ground_state": {"method": "r²SCAN", "program": "our DFT code", "energy_above_hull_meV_per_atom": 0, "magnetic_order": "none"}, "notes_on_the_results": {"notes": ["VASP then ran HSE06 on five of the defect's structures and on the perfect cell, with the atoms held. Those are the states that were stable in r²SCAN or might become so, and the hybrid hasn't tested any other charge. The valence-band top is the perfect cell's highest level, moved by r²SCAN's step from its k-point to the true top, and the gap of 5.8 eV is HSE06's by our DFT code.", "As the Fermi level rises through the gap, the defect's charge goes from +1 to −1, then −2, then −3. (+1/−1) lies 3.49 eV above the valence-band top and 2.34 eV below the conduction-band bottom. It takes more than one electron at once (negative U), and there the charge 0 lies 0.17 eV higher. (−1/−2) lies 5.24 eV above the valence-band top and 0.59 eV below the conduction-band bottom. (−2/−3) lies 5.46 eV above the valence-band top and 0.36 eV below the conduction-band bottom.", "Counting from the valence-band top, the study from r²SCAN's energies, in the same gap, has (+1/−1) at 3.39 eV; (−1/−2) at 5.19 eV; (−2/−3) at 5.59 eV.", "At a charge of +1, it has 4 O at 1.86 to 1.89 Å, where Ge had 4 O at 1.75 to 1.78 Å. At a charge of −1, it has 3 O at 1.95 to 1.99 Å, where Ge had 4 O at 1.75 to 1.78 Å (of which 1 O is now 2.44 Å away), and lies 0.5 Å off the site, and one O atom has moved 1.7 Å off its site. At a charge of −2, with one unpaired electron and 50% of the atoms' spin on one Sb and one O, it has 3 O at 2.02 to 2.08 Å, where Ge had 4 O at 1.75 to 1.78 Å (of which 1 O is now 2.48 Å away), and lies 0.5 Å off the site, and one O atom has moved 1.7 Å off its site. At a charge of −3, it has 3 O at 2.02 to 2.26 Å, where Ge had 4 O at 1.75 to 1.78 Å (of which 1 O is now 3.25 Å away), and lies 0.5 Å off the site, and one O atom has moved 1.8 Å away from the defect's site.", "The charge −2 is stable by only 0.11 eV, which is within this method's error, so it may not be stable at all. In the study in r²SCAN, the last electron at a charge of −2 and −3 is bound hardly more deeply, if at all, than one that traps itself in the perfect crystal, which gains 0.62 eV with its self-interaction avoided. So it may belong or pass to the host, and those charges may not be stable. HSE06 often makes so wide a gap too narrow, by a few tenths of an eV or, in the widest, by over 2 eV, so levels may lie further from one edge or both than is given, and one just inside the true gap may be missed."], "on_the_method": {"known_error": "Twenty donors' levels were 0.13 eV from measured ones on average, but the eight deeper than 0.1 eV were 0.3 off and the worst 1.2."}}, "run_times": {"this_property": ["Our DFT code, r²SCAN single point (28 atoms, 24 k-points): 15 s on 4 vCPUs (AMD EPYC).", "Our DFT code, HSE06 single point with band energies (28 atoms, 12 k-points, bands at 1 k-point): 2.2 min on 16 vCPUs (AMD EPYC).", "Our DFT code, r²SCAN single point with band energies (28 atoms, 40 k-points, bands at 4 k-points): 11 s on 16 vCPUs (AMD EPYC).", "Our DFT code, r²SCAN DFPT Γ-point phonons, permittivity and Born charges with their ground state (28 atoms, 24 k-points, further k-points of its own for the field's response): 2.0 min on 16 vCPUs (AMD EPYC).", "pydefect, finite-size charge corrections, 27 runs: 2 s each on 4 vCPUs, summing to 54 s.", "Its runs, timed or not, include those on the perfect crystal, and the semilocal search for the defect's structures."]}}